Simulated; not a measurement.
{"subject": "Segregation of Zn to the coincidence interface of Cu(111) with Ru(0001)", "series": ["Guests at the coincidence interface of Cu(111) with Ru(0001), in which the guest changes", "Zn at the interfaces of Cu (fcc), in which the other material or the faces that meet changes"], "method": "Plane-wave PAW r²SCAN, at a cutoff of 450 eV, with no spin–orbit coupling, zero-point energy or entropy. The periodic cell has 139 sites and one guest for every 0.72 nm² of the interface, 9.1 Å from its images. Its size is fixed, and its second interface, whose atoms are held, is 14.7 Å away across the Cu. The learned potential PET-MAD proposed forms at the interface from 25 starts. r²SCAN relaxed 7 of those forms, mostly the likeliest to be lowest. The perfect crystal, in a cell of 108 sites, was searched likewise. The starts had the guest both on sites and in holes, and an atom that it replaces goes to the perfect crystal. A guest beside a vacancy wasn't tried, and a large one may lie lower there. Nor was it tried on the sites of the Ru or inside that, where it may lie lower. Relaxations ran to 0.015 eV/Å, looser than the program's default, on 6 k-points with a Gaussian smearing of 0.25 eV. Each energy is a single point on 35 k-points, at a smearing of 0.15 eV, with a search for lower electronic states, extrapolated to no smearing. In those the program solves a few k-points and interpolates to the rest, which isn't its default, and the search's trials take a coarser mesh. The other cells' meshes are about as dense. The other methods are such single points on r²SCAN's lowest structures, scaled to their own volume of Cu: PBEsol (360 eV, lengths × 0.9964) and RPBE (360 eV, lengths × 1.0269). Neighbours are an element's atoms up to 1.25 times as far as its nearest. A segregation energy is a form's energy less that of the guest's lowest form in the perfect crystal, so a negative one means that the interface binds it. Whether the guest would dissolve or precipitate isn't tested.", "known_errors": "In our tests on 6 cases at interfaces, twice the area moved the lowest segregation energy by 0.04 eV on average (8% of the mean size, and at most 0.11 eV), and the change in the work of separation by 0.07 eV on average (8% of the mean size, and at most 0.18 eV). Harder searches on other potentials found a form over 0.05 eV lower, in the bulk or at the interface, in none of 20 random cases, and on the faces in 4 of 20. None of those tests had a compound wire or SiO2. ", "lab_check": "Too few measurements could be compared to pass or fail our segregation energies at interfaces. Against the only one, a loosely measured enthalpy at Al's interface with Al₂O₃, r²SCAN bound the guest too weakly, by 57% of the measured size.", "clean_interface": {"method": "r²SCAN", "surface_cells_of_wire_and_partner": [13, 12], "angle_between_their_shortest_lattice_vectors_deg": 16.1, "wire_strain_percent": 0, "partner_principal_strains_percent": [-2.7, -2.7], "wire_thickness_A": 14.7, "partner_thickness_A": 8.7, "wire_atoms_in_a_full_layer": 13, "wire_atoms_added_at_the_interface": 0, "wires_outer_layers": [{"atoms": 13, "spacing_from_the_partners_first_layer_A": 2.29}], "pairs_across_the_interface": {"Cu-Ru": {"shortest_A": 2.47, "within_3.34_A": {"pairs_per_nm2": 58.4, "mean_A": 2.85}}}, "work_of_separation_J_m2": 3.27, "work_of_parting_one_layer_within_the_wire_J_m2": 3.22, "found_by": "learned potentials' searches over translations and the number of the wire's atoms, with the lowest forms relaxed in r²SCAN. The orientation and termination were chosen, and the interface was kept sharp."}, "in_the_perfect_crystal": [{"form": "in place of Cu", "r²SCAN": {"site_without_the_guest": {"neighbours": "12 Cu at a mean 2.53 Å", "Voronoi_volume_A3": 11.4}, "guest_to_neighbours_A": {"Cu": [2.54, 2.54, 2.54, 2.54, 2.54, 2.54, 2.54, 2.54, 2.54, 2.54, 2.54, 2.54]}, "guest_Voronoi_volume_A3": 11.6, "largest_move_of_the_host_A": 0.02, "guest_Bader_charge_e": 0.24}}], "at_the_interface": [{"form": "in place of Cu, 1.1 Å from the plane", "such_places_per_nm2": 4.17, "r²SCAN": {"site_without_the_guest": {"neighbours": "9 Cu at a mean 2.54 Å and 3 Ru at a mean 2.81 Å", "Voronoi_volume_A3": 12.2}, "guest_to_neighbours_A": {"Cu": [2.42, 2.44, 2.52, 2.53, 2.57, 2.59, 2.61, 2.63, 2.65], "Ru": [2.57, 2.69]}, "guest_Voronoi_volume_A3": 12.4, "largest_move_of_the_host_A": 0.08, "guest_Bader_charge_e": 0.25, "segregation_energy_eV": -0.14}}, {"form": "in place of Cu, 1.1 Å from the plane", "such_places_per_nm2": 4.17, "r²SCAN": {"site_without_the_guest": {"neighbours": "9 Cu at a mean 2.54 Å and 3 Ru at a mean 2.73 Å", "Voronoi_volume_A3": 12.2}, "guest_to_neighbours_A": {"Cu": [2.42, 2.53, 2.53, 2.55, 2.57, 2.58, 2.6, 2.6, 2.62], "Ru": [2.58, 2.75, 2.88]}, "guest_Voronoi_volume_A3": 12.4, "largest_move_of_the_host_A": 0.07, "guest_Bader_charge_e": 0.25, "segregation_energy_eV": -0.14}}, {"form": "in place of Cu, 1.1 Å from the plane", "such_places_per_nm2": 1.39, "r²SCAN": {"site_without_the_guest": {"neighbours": "9 Cu at a mean 2.54 Å and 3 Ru at a mean 2.68 Å", "Voronoi_volume_A3": 12.0}, "guest_to_neighbours_A": {"Cu": [2.48, 2.49, 2.49, 2.57, 2.57, 2.57, 2.6, 2.61, 2.61], "Ru": [2.68, 2.69, 2.7]}, "guest_Voronoi_volume_A3": 12.2, "largest_move_of_the_host_A": 0.05, "guest_Bader_charge_e": 0.24, "segregation_energy_eV": -0.12}}, {"form": "in place of Cu, 1.1 Å from the plane", "such_places_per_nm2": 4.17, "r²SCAN": {"site_without_the_guest": {"neighbours": "9 Cu at a mean 2.53 Å and 3 Ru at a mean 2.80 Å", "Voronoi_volume_A3": 12.2}, "guest_to_neighbours_A": {"Cu": [2.46, 2.47, 2.47, 2.51, 2.54, 2.63, 2.63, 2.63, 2.64], "Ru": [2.52, 2.81, 3.07]}, "guest_Voronoi_volume_A3": 12.4, "largest_move_of_the_host_A": 0.06, "guest_Bader_charge_e": 0.25, "segregation_energy_eV": -0.12}}, {"form": "in place of Cu, 1.2 Å from the plane (the roomiest site)", "such_places_per_nm2": 4.17, "r²SCAN": {"site_without_the_guest": {"neighbours": "9 Cu at a mean 2.52 Å and 1 Ru at a mean 2.47 Å", "Voronoi_volume_A3": 12.2}, "guest_to_neighbours_A": {"Cu": [2.45, 2.45, 2.51, 2.53, 2.53, 2.54, 2.58, 2.61, 2.63], "Ru": [2.49, 3.1]}, "guest_Voronoi_volume_A3": 12.4, "largest_move_of_the_host_A": 0.15, "guest_Bader_charge_e": 0.26, "segregation_energy_eV": -0.08}}, {"form": "in place of Cu, 3.2 Å from the plane", "such_places_per_nm2": 4.17, "r²SCAN": {"site_without_the_guest": {"neighbours": "12 Cu at a mean 2.54 Å", "Voronoi_volume_A3": 11.5}, "guest_to_neighbours_A": {"Cu": [2.51, 2.53, 2.53, 2.53, 2.54, 2.56, 2.56, 2.56, 2.56, 2.57, 2.57, 2.58]}, "guest_Voronoi_volume_A3": 11.7, "largest_move_of_the_host_A": 0.05, "guest_Bader_charge_e": 0.25, "segregation_energy_eV": -0.02}}, {"form": "in place of Cu, 3.3 Å from the plane (the tightest site)", "such_places_per_nm2": 1.39, "r²SCAN": {"site_without_the_guest": {"neighbours": "12 Cu at a mean 2.52 Å", "Voronoi_volume_A3": 11.3}, "guest_to_neighbours_A": {"Cu": [2.51, 2.51, 2.51, 2.52, 2.52, 2.53, 2.53, 2.54, 2.54, 2.57, 2.58, 2.58]}, "guest_Voronoi_volume_A3": 11.5, "largest_move_of_the_host_A": 0.05, "guest_Bader_charge_e": 0.25, "segregation_energy_eV": 0.01}}], "lowest_form": {"segregation_energy_eV": {"r²SCAN": -0.14, "PBEsol": -0.13, "RPBE": -0.15}, "agreement": "The methods agree on the sign. In r²SCAN, PBEsol and RPBE the interface binds the guest. They span 0.02 eV, or 13% of the largest."}, "cohesion": {"method": "The cell is parted between its two materials by 13 Å of vacuum, with a dipole correction, and relaxed. The change in the work of separation is the guest's energy on the faces less that in its lowest form at the interface (Rice and Wang's measure), so a positive one strengthens it and a negative one embrittles it. This is ideal brittle parting, with no plasticity, and it matters only as far as the guest gathers there. r²SCAN relaxed 4 of the potential's forms on the faces. The two materials stay joined at the cell's second interface.", "lab_check": "This sort missed its lab check, of the sign of a guest's effect on adhesion. With the guest in the lowest form that counted on either face, r²SCAN (in some cases r²SCAN+rVV10) had the right sign in 12 of 13 cases where it lowers a measured adhesion, and in 6 of 11 where it raises one (3 of 11 before we found values on oxides' faces unsound, and stopped counting them). With the guest kept on the wire's face those were 9 of 13 and 9 of 11. Most of the measurements are loose, and a bare face can be far more reactive than a real one.", "doubts": ["Some of these results are doubtful; see the notes after them."], "with_the_guest_on_the_face_of_the_wire": {"form": "in place of Cu, in the outermost plane of the face of Cu", "r²SCAN": {"site_without_the_guest": {"neighbours": "9 Cu at a mean 2.52 Å"}, "guest_to_neighbours_A": {"Cu": [2.54, 2.54, 2.54, 2.54, 2.54, 2.54, 2.63, 2.63, 2.64]}, "largest_move_of_the_host_A": 0.04, "guest_Bader_charge_e": 0.19, "change_in_work_function_eV": 0.0, "segregation_energy_eV": -0.24}, "change_in_work_of_separation_eV_per_guest": {"r²SCAN": -0.1, "PBEsol": -0.12, "RPBE": -0.05}, "at_this_coverage": {"r²SCAN": {"J_m2": -0.02, "percent_of_the_clean_work": -0.7}}, "agreement": "In r²SCAN and PBEsol it lowers the work of separation of the interface. In RPBE the value is within 0.05 eV of zero. They span 0.07 eV, or 58% of the largest."}, "with_the_guest_on_the_face_of_the_other_material": {"form": "added, 2.0 Å beyond the outermost plane of the face of Ru", "r²SCAN": {"guest_to_neighbours_A": {"Ru": [2.55, 2.55, 2.55]}, "largest_move_of_the_host_A": 0.04, "guest_Bader_charge_e": 0.23, "change_in_work_function_eV": -0.59, "segregation_energy_eV": 0.15}, "change_in_work_of_separation_eV_per_guest": {"r²SCAN": 0.29, "PBEsol": 0.25, "RPBE": 0.06}, "at_this_coverage": {"r²SCAN": {"J_m2": 0.06, "percent_of_the_clean_work": 2.0}}, "agreement": "The methods agree on the sign. In r²SCAN, PBEsol and RPBE it raises the work of this parting, which isn't the easiest. They span 0.23 eV, or 79% of the largest."}, "notes_on_the_results": {"doubts": ["The clean Cu parts more easily within itself, so this isn't where the joint would break, and its own atoms may also gain by staying on the other face."]}}, "structure": {"about": "The lowest form at the interface, relaxed in r²SCAN, in Å, from the guest outwards. The interface is normal to z.", "cell": [[8.849, 2.189, 0.0], [-6.32, 6.568, 0.0], [0.0, 0.0, 23.36]], "atoms": "Zn 0.00 0.00 0.00; Cu -1.27 -2.06 0.01; Cu 1.18 2.14 -0.04; Cu 0.00 -1.41 -2.10; Cu 1.30 -2.17 0.01; Ru -0.28 1.19 2.26; Cu -1.28 0.81 -2.08; Cu 1.25 0.78 -2.12; Cu -1.30 2.26 0.03; Cu 2.62 -0.04 -0.12; Cu -2.65 0.18 -0.04; Ru 0.33 -1.39 2.27; Ru -2.17 -0.71 2.26; Ru 2.23 0.47 2.27; Cu -2.53 -1.36 -2.13; Cu 2.52 -1.44 -2.12; Cu -0.05 3.00 -2.07; Ru -2.78 1.87 2.25; Ru 1.64 3.01 2.26; Ru 2.85 -2.12 2.26; Ru -1.54 -3.25 2.26; Cu -1.31 -3.56 -2.09; Cu 1.21 -3.60 -2.09; Cu 1.24 -0.67 -4.17; Cu -1.28 -0.65 -4.17; Cu 2.45 2.99 -2.13; Cu 3.77 0.80 -2.18; Ru -0.93 3.70 2.25; Cu -2.57 2.96 -2.07; Cu -0.03 1.54 -4.16; Cu 3.90 -2.12 -0.02; Ru 0.77 0.06 4.38; Cu -3.84 0.80 -2.12; Cu -3.90 2.27 -0.01; Ru -1.75 0.79 4.38; Ru -1.12 -1.77 4.40; Cu -0.04 -2.86 -4.16; Ru 0.15 2.62 4.38; Cu 5.11 0.18 -0.12; Cu 2.49 1.53 -4.19; Cu -2.56 1.52 -4.16; Ru -4.66 0.06 2.27; Cu -5.21 0.05 -0.14; Ru 1.40 -2.49 4.40; Ru 4.75 -0.34 2.27; Ru 2.67 1.90 4.35; Ru 3.29 -0.67 4.36; Cu 5.04 -1.38 -2.11; Cu 2.48 -2.88 -4.16; Cu -2.57 -2.84 -4.17; Cu 3.75 -0.67 -4.19; Cu -3.82 -0.66 -4.19; Cu 1.21 3.73 -4.16; Cu -1.32 3.71 -4.15; Ru -3.64 -1.04 4.36; Ru -2.39 3.35 4.37; Cu -0.04 0.08 -6.23; Ru -4.28 1.53 4.37; Ru -5.30 2.63 2.26; Ru -0.27 1.16 6.53; Cu 6.34 -2.09 -0.01; Cu 1.22 -2.13 -6.22; Cu -1.31 -2.12 -6.22; Ru 0.36 -1.39 6.55; Cu 2.48 0.07 -6.24; Cu -2.56 0.07 -6.24; Cu 1.21 2.27 -6.24; Cu -1.31 2.26 -6.23; Cu -5.10 1.52 -4.17; Cu -6.42 2.23 0.00; Ru 2.26 0.43 6.51; Ru -2.18 -0.66 6.53; Ru -2.81 1.88 6.53; Ru 1.62 2.98 6.53; Ru 5.83 -1.40 4.37; Ru 2.88 -2.13 6.53; Ru -1.55 -3.21 6.55; Cu 3.74 -2.13 -6.23; Ru -0.91 3.72 6.53; Cu -3.84 2.24 -6.23; Cu 5.01 0.06 -6.24; Ru -4.71 0.06 6.51; Cu -5.10 0.07 -6.24; Ru 4.77 -0.29 6.51; Cu -0.06 -1.38 -8.27; Ru -6.81 2.26 4.39; Cu 1.21 0.82 -8.30; Cu -1.31 0.80 -8.30; Ru 0.81 0.06 8.65; Cu 2.46 -1.39 -8.29; Cu -2.58 -1.40 -8.29; Cu -0.06 2.99 -8.30; Ru -5.34 2.61 6.55; Ru -1.73 0.81 8.66; Ru -1.10 -1.71 8.64; Ru 0.12 2.64 8.66; Cu 6.26 -2.12 -6.22; Cu 1.21 -3.59 -8.27; Cu -1.33 -3.59 -8.27; Ru 1.43 -2.53 8.64; Cu 3.74 0.80 -8.31; Cu 2.48 2.99 -8.29; Cu -3.83 0.78 -8.30; Cu -6.37 2.26 -6.22; Cu -2.59 2.98 -8.30; Ru 2.64 1.88 8.64; Ru 3.33 -0.68 8.64; Ru -3.65 -1.00 8.64; Ru -2.39 3.33 8.66; Cu 4.98 -1.40 -8.30; Ru -4.31 1.50 8.65; Cu 1.18 -0.61 -10.33; Cu -1.34 -0.68 -10.34; Cu -0.06 1.55 -10.39; Ru 5.82 -1.36 8.65; Cu -0.06 -2.85 -10.29; Cu 2.48 1.55 -10.37; Cu -2.57 1.51 -10.39; Cu -0.21 0.06 10.94; Cu 2.46 -2.83 -10.34; Cu 3.70 -0.65 -10.37; Cu -2.63 -2.89 -10.33; Cu 1.22 3.72 -10.34; Cu -3.85 -0.69 -10.37; Cu -1.35 3.71 -10.39; Cu 2.40 0.12 10.89; Cu -1.33 2.26 10.88; Cu 1.26 2.24 10.91; Cu -2.64 0.02 10.91; Ru -6.86 2.26 8.64; Cu 1.11 -2.01 11.03; Cu -1.39 -2.25 11.03; Cu -5.07 1.52 -10.33; Cu 3.70 -2.06 10.91; Cu -3.80 2.38 10.94; Cu 4.97 -0.01 10.89; Cu -5.06 0.09 10.89; Cu 6.32 -2.24 10.94; Cu -6.26 2.27 11.03"}, "run_times": ["relaxations with the learned potential PET-MAD, which propose the guest's sites, 3 runs (108 to 139 atoms): 104 to 341 s each on 16 vCPUs (AMD EPYC).", "r²SCAN relaxation, 14 runs (108 to 139 atoms): 78 to 455 s each on 8 vCPUs (AMD EPYC, Intel Xeon).", "r²SCAN single point, with a search for lower electronic states, in the DFT code, 9 runs (108 to 139 atoms): 354 to 1,274 s each on 16 vCPUs (AMD EPYC, Intel Xeon).", "r²SCAN single point, with a search for lower electronic states, in the DFT code, 3 runs (108 to 140 atoms): 32 to 89 s each on one H200.", "PBEsol stresses of the perfect crystal, for its lattice, in the DFT code (1 atoms): 4 s on 16 vCPUs (AMD EPYC).", "PBEsol single point, with a search for lower electronic states, in the DFT code, 2 runs (108 atoms): 319 to 584 s each on 8 vCPUs (AMD EPYC).", "RPBE stresses of the perfect crystal, for its lattice, in the DFT code (1 atoms): 5 s on 16 vCPUs (AMD EPYC).", "RPBE single point, with a search for lower electronic states, in the DFT code, 2 runs (108 atoms): 466 to 612 s each on 8 vCPUs (AMD EPYC).", "PBEsol single point, with a search for lower electronic states, in the DFT code, 4 runs (139 to 140 atoms): 23 to 40 s each on one H200.", "PBEsol single point, with a search for lower electronic states, in the DFT code (139 atoms): 26 s on one H100.", "RPBE single point, with a search for lower electronic states, in the DFT code, 5 runs (139 to 140 atoms): 26 to 43 s each on one H200.", "r²SCAN relaxation, 4 runs (139 to 140 atoms): 13 to 23 s each on one H200.", "r²SCAN relaxation (139 atoms): 437 s on 16 vCPUs (Intel Xeon).", "r²SCAN single point, with a search for lower electronic states, in the DFT code (139 atoms): 81 s on one H100."]}